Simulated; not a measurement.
{"material": "Pm-3m Cu₃Au(111) on P6/mmm TaB₂(0001)", "family": "joints between two conductors", "design": {"substrate": "TaB2", "film": "Cu3Au", "fit": 1}, "method": "One abrupt interface between two stoichiometric slabs in vacuum, at 0 K, with the film strained to the substrate. Indices are on the axes of each space group's standard setting. Each crystal was relaxed beforehand in r²SCAN+rVV10 in VASP. The learned potential PET-MAD ranked its faces and endings, and with D3 chose the arrangement, and but for magnetic metals and some other magnets set the film's thinning and inner displacements and each slab's far face, which DFT holds as they are. r²SCAN+rVV10 in our DFT code (PAW, 480 eV, dipole correction) relaxed up to 6 Å on each side of the interface, and the same atoms of each slab alone, for up to three pairs of endings. The values are those of the pair with the highest work of separation less the cost of its two cuts, which is the potential's less what the bare slabs gain in DFT.", "check_against_measurements": {"summary": "The works were compared with published values for 30 pairs. The 6 pairs of solid elements, whose values rest on estimated surface energies, were 0.27 J/m² off (root mean square), but the 24 of a metal on a carbide, nitride or boride, mostly measured as liquid drops and then raised by 28% (the median by which the solid metals' calculated surface energies exceed their liquids' measured surface tensions), were 1.3 J/m² too high on average, and their differences hardly beat predicting none (1.15 against 1.26 J/m²). The work functions of 41 faces, nearly all of elements, were 0.31 eV off, and 0.11 eV too low on average. Works between other compounds, and the distance, are unchecked. About a fifth of the library was added after this comparison: most of its magnets, ordered alloys and semimetals, every crystal of over 24 atoms, and those with Pr, Nd or a noble gas.", "properties": {"work of separation": {"bar": "missed, with an error in a change of 1.18 J/m², against a bar of 0.45 and 1.44 for predicting no change", "least_change_taken_as_resolved": "1.45 J/m²"}, "contact potential": {"bar": "missed, with an error in a change of 0.41 eV, against a bar of 0.30 and 0.82 for predicting no change", "least_change_taken_as_resolved": "0.45 eV"}}}, "warnings": ["Nothing tests how far the two crystals would react in time, or whether this interface could be grown. Other faces, endings or oxygen contents can give very different values."], "substrate": {"formula": "TaB2", "space_group": "P6/mmm", "lattice_lengths_A": [3.082, 3.082, 3.31], "face": "(0001)", "cells_in_the_ending": 1, "outer_planes_before_relaxing": "Ta, B₂ at 1.7 Å", "on_the_relaxed_bare_face": "each element's outermost atom lies at a depth of 0.0 Å for Ta and 1.5 Å for B", "bare_work_function_eV": 4.91}, "film": {"formula": "Cu3Au", "space_group": "Pm-3m", "lattice_lengths_A": [3.726, 3.726, 3.726], "face": "(111)", "cells_in_the_ending": 1, "outer_planes_before_relaxing": "Cu₃Au, Cu₃Au at 2.2 Å", "on_the_relaxed_bare_face": "each element's outermost atom lies at a depth of 0.0 Å for Au and 0.1 Å for Cu", "note": "The lattice lengths are the unstrained crystal's, and the bare levels the strained film's.", "bare_work_function_eV": 4.94}, "fit": "1 cell of Cu₃Au(111) on 3 of TaB₂(0001), with [1-10] along [1-100], in 24.7 Å² and 60 atoms; the film is strained by +1.3% and +1.3% in the plane and −0.9% along its normal", "values": {"work_of_separation_J_per_m2": 4.17, "shortest_distance_across_A": 2.57, "contact_potential_eV": 0.03}, "standard_errors": {}, "definitions": {"work_of_separation_J_per_m2": "The energy to part the interface into two relaxed slabs, with the film still strained.", "shortest_distance_across_A": "The shortest distance between an atom of the substrate and one of the film.", "contact_potential_eV": "The film's work function less the substrate's, on the bare faces that join."}, "search": ["the learned potential PET-MAD, with D3's dispersion, relaxed 32 placings of 2 pairs of endings, and has a work of separation of 4.09 J/m² for this one", "TaB₂ ends, before relaxing and in one cell of its face, in Ta, B₂ at 1.7 Å", "Cu₃Au ends, before relaxing and in one cell of its face, in Cu₃Au, Cu₃Au at 2.2 Å"], "other_endings": ["in the same DFT with TaB₂ ending in B₂, Ta at 1.7 Å, which ranks 1.40 J/m² behind: contact potential −1.38 eV and work of separation 2.86 J/m², with a bare work function of 6.32 eV for TaB₂ and Cu–B nearest across (its joined cell's furthest atom, of Au, moved 0.14 Å)"], "bonding": "shortest distance across 2.57 Å (Cu–Ta, the film's atom first); contacts within 1.17 times their covalent radii and 0.7 Å of both atoms' shortest: Cu–Ta 28.4 per nm² at 2.57–3.01 Å, Au–Ta 8.1 per nm² at 2.65–2.98 Å", "structure": {"cell_A": [[0.0, 5.338, 0.0], [-4.623, -2.669, 0.0], [0.0, 0.0, 38.4]], "symbols": "B B Ta B B Ta B B Ta B B Ta B B Ta B B Ta B B Ta B B Ta B B Ta B B Ta B B Ta B B Ta Cu Cu Cu Au Cu Cu Cu Au Cu Cu Cu Au Cu Cu Cu Au Cu Cu Cu Au Cu Cu Cu Au", "substrate_atoms": 36, "positions_from_the_learned_potential_A": [[-3.08, 1.78, 7.04], [-1.54, 0.89, 7.04], [-3.08, -0.0, 8.67], [-3.08, 1.78, 10.31], [-1.54, 0.89, 10.31], [-3.08, -0.0, 11.95], [-3.08, 1.78, 13.6], [-1.54, 0.89, 13.6], [-3.08, -0.0, 15.26], [-3.08, 1.79, 16.87], [-1.54, 0.89, 16.87], [-3.05, 0.05, 18.41], [-4.62, -0.89, 7.04], [-3.08, 3.56, 7.04], [-4.62, 2.67, 8.67], [-0.0, 1.78, 10.31], [-3.08, -1.78, 10.31], [0.0, 0.0, 11.95], [0.0, 1.78, 13.6], [-3.08, -1.78, 13.6], [-4.62, -2.67, 15.26], [-4.62, -0.89, 16.9], [-3.08, -1.78, 16.9], [-0.01, 5.33, 18.43], [-1.54, 4.45, 7.04], [-4.62, 0.89, 7.04], [-1.54, 2.67, 8.67], [-1.54, 4.45, 10.31], [-0.0, 3.56, 10.31], [-1.54, 2.67, 11.95], [-1.54, 4.45, 13.6], [0.0, 3.56, 13.6], [-1.54, 2.67, 15.26], [-1.54, 4.44, 16.9], [-0.01, 3.56, 16.9], [-1.56, 2.62, 18.47], [-2.91, 3.13, 31.25], [-2.91, 0.34, 31.25], [-0.5, 1.74, 31.25], [-0.57, 4.41, 31.36], [-4.43, 0.42, 29.19], [-4.43, -2.28, 29.19], [-2.09, -0.93, 29.19], [-2.11, 1.74, 29.18], [-1.34, 0.4, 27.08], [-1.34, 3.08, 27.08], [-3.66, 1.74, 27.08], [-3.65, -0.93, 27.08], [-2.89, 3.07, 24.96], [-2.87, 0.44, 24.97], [-0.57, 1.73, 24.96], [-0.58, 4.39, 24.96], [-4.36, 0.38, 22.87], [-4.46, -2.33, 22.82], [-2.17, -0.89, 22.88], [-2.08, 1.79, 22.82], [-1.41, 0.52, 20.62], [-1.13, 3.46, 20.86], [-3.51, 1.73, 20.62], [-3.71, -1.01, 20.73]], "relaxed_positions_A": [[-3.08, 1.78, 7.04], [-1.54, 0.89, 7.04], [-3.08, -0.0, 8.67], [-3.08, 1.78, 10.31], [-1.54, 0.89, 10.31], [-3.08, 0.0, 11.95], [-3.08, 1.78, 13.6], [-1.54, 0.89, 13.6], [-3.09, -0.0, 15.25], [-3.08, 1.78, 16.89], [-1.54, 0.89, 16.89], [-3.05, 0.05, 18.43], [-4.62, -0.89, 7.04], [-3.08, 3.56, 7.04], [-4.62, 2.67, 8.67], [-0.0, 1.78, 10.31], [-3.08, -1.78, 10.31], [0.0, 0.0, 11.95], [0.0, 1.78, 13.6], [-3.08, -1.78, 13.6], [-4.62, -2.67, 15.25], [-4.62, -0.89, 16.93], [-3.08, -1.78, 16.93], [-0.01, 5.33, 18.44], [-1.54, 4.45, 7.04], [-4.62, 0.89, 7.04], [-1.54, 2.67, 8.67], [-1.54, 4.45, 10.31], [-0.0, 3.56, 10.31], [-1.54, 2.67, 11.95], [-1.54, 4.45, 13.6], [0.0, 3.56, 13.6], [-1.54, 2.67, 15.25], [-1.55, 4.44, 16.92], [-0.01, 3.55, 16.92], [-1.57, 2.61, 18.49], [-2.9, 3.15, 31.28], [-2.9, 0.36, 31.28], [-0.49, 1.76, 31.28], [-0.55, 4.43, 31.39], [-4.41, 0.44, 29.22], [-4.41, -2.26, 29.22], [-2.08, -0.91, 29.22], [-2.09, 1.76, 29.21], [-1.32, 0.42, 27.1], [-1.32, 3.1, 27.11], [-3.64, 1.76, 27.11], [-3.64, -0.91, 27.11], [-2.88, 3.09, 24.98], [-2.85, 0.45, 25.0], [-0.55, 1.74, 24.98], [-0.57, 4.41, 24.99], [-4.34, 0.39, 22.9], [-4.46, -2.35, 22.84], [-2.16, -0.88, 22.9], [-2.07, 1.8, 22.84], [-1.41, 0.52, 20.63], [-1.12, 3.45, 20.87], [-3.5, 1.73, 20.63], [-3.71, -1.03, 20.75]], "largest_force_eV_per_A": 0.009}, "run_times": ["structure search with the learned potential PET-MAD and D3 (60 atoms): 477 s on 16 vCPUs (AMD EPYC).", "r²SCAN+rVV10 relaxation of a slab in our DFT code, 5 runs (24 to 60 atoms): 27 to 105 s each on 16 vCPUs (AMD EPYC, Intel Xeon).", "r²SCAN+rVV10 single point of a slab in our DFT code, 5 runs (24 to 60 atoms): 24 to 119 s each on 16 vCPUs (AMD EPYC, Intel Xeon)."]}